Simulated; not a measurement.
{"formula": "CuFeSe2", "space_group": "P-42m", "property": "relaxed structure and ground state", "method": {"name": "MS2", "program": "VASP 6.6.1", "in_general": "The crystal is relaxed with density functional theory in VASP, a plane-wave PAW code, using MS2, a meta-GGA functional, with spin. DFT starts from a learned potential's guess (PET-MAD or PET-OMat) where that lies near the starting structure, and from the starting structure too where the guess goes far. A few collinear magnetic orders are tried wherever a moment survives, and the relaxation keeps the starting symmetry unless such an order lowers it. All this is at 0 K, for perfectly ordered crystals, without zero-point energy, spin–orbit coupling, a Hubbard U or long-range dispersion forces. VASP gives the energies, forces and stresses, and our own optimiser moves the atoms and the cell, with the stress corrected for the finite cutoff. In our tests, runs on one structure settled in states up to 0.17 eV per atom apart, and volumes were up to 8% too small.", "caveats": ["X-rays barely tell Cu from Fe. Here Fe is on two sites in equal numbers, as Mössbauer spectra show. The structure was published in P-42c, but lies within 0.1 Å of one in P-42m with half the cell."]}, "caution": "Some of these results are doubtful; see the notes after them.", "values": {"volume_Å3_per_atom": 20.7, "density_g_per_cm3": 5.56, "formation_energy_eV_per_atom": -0.232, "band_gap_eV": 0.52, "least_direct_gap_eV": 0.79, "magnetic_order": "antiferromagnetic", "net_spin_moment_μB_per_formula_unit": 0.0, "largest_atomic_spin_moment_μB": 3.06}, "structure": {"cell": {"a": 5.493, "c": 5.49}, "sites": [["Cu", "2e", 0.5, 0, 0], ["Fe", "1a", 0, 0, 0], ["Fe", "1c", 0, 0, 0.5], ["Se", "4n", 0.2487, 0.2487, 0.2558]], "relaxed_in": "MS2", "starting_structure": "a guess, made by exchanging Cu and Fe in an entry of the Crystallography Open Database", "before_relaxation": {"space_group": "P-42c", "cell": {"a": 5.53, "c": 11.049}, "sites": [["Fe", "2a", 0, 0, 0.25], ["Fe", "2e", 0, 0, 0], ["Cu", "4m", 0, 0.5, 0.0001], ["Se", "8n", 0.2487, 0.2597, 0.1254]]}}, "notes_on_the_results": {"notes": ["Relaxed CuFeSe₂: space group P-42m, 8 atoms in the primitive cell, 20.70 Å³ per atom, 5.56 g/cm³", "The crystal began in space group P-42c with 16 atoms in the primitive cell, and ended within 0.03 Å of this higher symmetry.", "Neighbours: Cu has 4 Se at 2.40 Å and 2 Fe at 2.75 Å [CuSe₄ tetrahedron]. Fe1 has 4 Se at 2.39 Å, 2 Fe at 2.74 Å and 4 Cu at 2.75 Å [FeSe₄ tetrahedron]. Fe2 has 4 Se at 2.35 Å and 2 Fe at 2.74 Å [FeSe₄ tetrahedron]. Se has 2 Fe at 2.35 and 2.39 Å and 2 Cu at 2.40 Å. The shortest Cu–Cu distance is 3.88 Å.", "DFT ends in this structure both from the starting structure and from a learned potential's guess.", "Formation energy: −0.232 eV per atom, from fcc Cu (space group Fm-3m), ferromagnetic bcc Fe (space group Im-3m) and trigonal Se (space group P3_121).", "Magnetism: undecided, since the states that were compared may fill their orbitals differently. The results here are for the one that ends lowest, which is antiferromagnetic, with no net moment. Spins are opposed in all of the Fe1–Fe2 pairs at 2.74 Å. The spins form alternating (102) layers, 2.5 Å apart. The moments within atomic spheres, whose radii are about 0.4 of each atom's shortest bond and so grow with it, are Fe2 ±3.06; Fe1 ±2.94; Cu ±0.06 and 0.00 μB.", "This is the lowest state found from 12 collinear starts. On the structure relaxed from parallel spins, rougher runs with fewer k-points give the states these energies in meV per Fe, by the share of pairs that are opposed: this order (all of Fe1–Fe2 at 2.68 Å, none of Fe2–Fe2 at 5.36 Å and half at 5.52 Å), −167; all of Fe1–Fe2 at 2.68 Å, none of Fe2–Fe2 at 5.36 Å and none at 5.52 Å, −164; all of Fe1–Fe2 at 2.68 Å, none of Fe2–Fe2 at 5.36 Å and all at 5.52 Å, −159; parallel, 0. With each relaxed and with the full k-points, this state lies 191 meV per Fe below parallel spins. The list leaves out further states, from −65 up. In the list, the state at 0 is a metal.", "This order drops a symmetry axis through the Fe ions, whose partly filled d level can then take a filling of its orbitals that parallel spins may have missed. So its difference from parallel spins may not be a coupling of the spins and isn't counted as one, and the order is in doubt.", "Band gap (MS2): 0.52 eV, indirect. The least direct gap is 0.79 eV. That is in the zone of the magnetic cell, which is twice as large as the crystal's primitive cell and folds its bands."], "on_the_method": {"caveats": ["This order drops a symmetry axis through the Fe ions, whose partly filled d level can then take a filling of its orbitals that parallel spins may have missed. So its difference from parallel spins may not be a coupling of the spins and isn't counted as one, and the order is in doubt."]}}, "run_times": {"this_calculation": ["The learned potential PET-OMat, first guess at the structure, which DFT may not use (16 atoms): 8 s on 4 vCPUs (Intel Xeon).", "VASP, MS2 single point, 5 runs (16 atoms, light settings): from 6.7 min (16 k-points, spin-polarised) to 16 min (64 k-points, spin-polarised) on 4 vCPUs (AMD EPYC), summing to 54 min.", "VASP, MS2 single point, 11 runs (spin-polarised): from 7.7 min (16 atoms, 64 k-points, light settings) to 38 min (32 atoms, 32 k-points, light settings) on 16 vCPUs (AMD EPYC), summing to 4.3 h.", "The learned potential PET-OMat, finite-difference Hessian to precondition DFT's relaxation, 10 runs: from 7 s (16 atoms) to 13 s (32 atoms) on 4 vCPUs, summing to 1.7 min.", "VASP, MS2 relaxation, 6 runs (16 atoms): from 22 min (64 k-points, spin-polarised, 3 steps) to 70 min (36 k-points, spin-polarised, 7 steps) on 16 vCPUs, summing to 4.7 h.", "VASP, MS2 relaxation, 4 runs (32 atoms, spin-polarised): from 64 min (32 k-points, 3 steps) to 3.8 h (24 k-points, 8 steps) on 32 vCPUs, summing to 7.4 h.", "VASP, MS2 single point with band energies (16 atoms, 64 k-points, bands at 160 k-points, spin-polarised): 62 min on 16 vCPUs (AMD EPYC).", "Together these used 403 vCPU-hours."]}}